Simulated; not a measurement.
{"formula": "Mg3Cu4Al7", "space_group": "C2/m", "property": "Bader charges", "method": {"name": "r²SCAN, with Bader's analysis of the density", "program": "our DFT code", "known_error": "In our tests on over 100 crystals, our DFT code's and VASP's mean charges of an element differed by 0.01 e in the median, and by about 0.3 e at most, in perchlorates, where our DFT code's match a calculation with all the electrons."}, "notes": ["Sites are numbered by element in the order of the structure's list, and are given only where an element's atoms differ by 0.05 e or more.", "A Bader charge is not an oxidation state: in a salt it's usually smaller, and in an alloy it also counts how the atoms share the space.", "Our own script averages the atoms' charges, and gives any maximum of the density on a bond between two like atoms of a non-metal or metalloid to those atoms.", "Electrons between the atoms, as in an electride, count as an atom's unless the density has a maximum there."], "structure": {"cell": {"a": 14.427, "b": 4.006, "c": 9.361, "beta": 123.73}, "sites": [["Mg", "2a", 0, 0, 0], ["Mg", "4i", 0.3082, 0, 0.2982], ["Cu", "4i", 0.1106, 0, 0.8198], ["Cu", "4i", 0.3309, 0, 0.7341], ["Al", "2c", 0, 0, 0.5], ["Al", "4i", 0.1655, 0, 0.4248], ["Al", "4i", 0.3192, 0, 0.9857], ["Al", "4i", 0.4887, 0, 0.7006]], "relaxed_in": "r²SCAN", "starting_structure": "a calculated one from the Alexandria database"}, "values": {"mean_charges_e": {"Mg": 1.59, "Cu": -2.57, "Al": 0.79}, "charges_of_unlike_sites_e": {"Cu1": -2.67, "Cu2": -2.47, "Al1": 0.23, "Al2": 0.81, "Al3": 1.08, "Al4": 0.75}, "mean_basin_volumes_Å3": {"Mg": 6.5, "Cu": 27.8, "Al": 13.5}}, "ground_state": {"method": "r²SCAN", "program": "our DFT code", "energy_above_hull_meV_per_atom": 73, "magnetic_order": "none"}, "run_times": {"this_property": ["Our DFT code, r²SCAN single point with Bader charges (14 atoms, 432 k-points): 31 s on 16 vCPUs (AMD EPYC)."]}}